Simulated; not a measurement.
{"formula": "Pd14ZnBi", "space_group": "P4/mmm", "property": "Bader charges", "method": {"name": "r²SCAN, with Bader's analysis of the density", "program": "our DFT code", "known_error": "In our tests on over 100 crystals, our DFT code's and VASP's mean charges of an element differed by 0.01 e in the median, and by about 0.3 e at most, in perchlorates, where our DFT code's match a calculation with all the electrons."}, "notes": ["Sites are numbered by element in the order of the structure's list, and are given only where an element's atoms differ by 0.05 e or more.", "A Bader charge is not an oxidation state: in a salt it's usually smaller, and in an alloy it also counts how the atoms share the space.", "Our own script averages the atoms' charges, and gives any maximum of the density on a bond between two like atoms of a non-metal or metalloid to those atoms.", "Electrons between the atoms, as in an electride, count as an atom's unless the density has a maximum there.", "The values leave out spin–orbit coupling."], "values": {"mean_charges_e": {"Pd": -0.1, "Zn": 0.58, "Bi": 0.77}, "charges_of_unlike_sites_e": {"Pd1": -0.03, "Pd2": -0.02, "Pd3": -0.17, "Pd4": -0.03, "Pd5": -0.11}, "mean_basin_volumes_Å3": {"Pd": 15.5, "Zn": 11.6, "Bi": 17.1}}, "structure": {"cell": {"a": 5.644, "c": 7.713}, "sites": [["Pd", "1a", 0, 0, 0], ["Pd", "1c", 0.5, 0.5, 0], ["Pd", "2e", 0, 0.5, 0.5], ["Pd", "2f", 0, 0.5, 0], ["Pd", "8r", 0.2456, 0.2456, 0.2497], ["Zn", "1b", 0, 0, 0.5], ["Bi", "1d", 0.5, 0.5, 0.5]], "relaxed_in": "r²SCAN", "starting_structure": "a calculated one from the Alexandria database"}, "ground_state": {"method": "r²SCAN", "program": "our DFT code", "energy_above_hull_meV_per_atom": 21, "magnetic_order": "none"}, "run_times": {"this_property": ["Our DFT code, r²SCAN single point with Bader charges (16 atoms, 864 k-points): 24 s on 16 vCPUs (AMD EPYC)."]}}